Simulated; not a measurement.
{"formula": "V2NiRh5", "space_group": "I4/mmm", "property": "vacancy", "of": {"defect": "Ni vacancy", "charge": 0}, "method": {"name": "r²SCAN supercell, relaxed in a fixed cell", "program": "dft", "known_error": "In 25 pure metals the vacancy's energy was 0.3 eV from the measured one on average and up to 1.1 eV off; no alloy or metallic compound was checked, and of magnetic compounds only two oxides, whose O vacancies were 0.3 and 0.9 eV too high."}, "notes": ["It is in a ferromagnetic supercell of 64 atoms that repeats every 10.5 Å.", "In the compound the chemical potential of Ni is at most its element's, and wherever it is lower, the vacancy costs less by as much.", "The remaining notes are on the crystal's structure and ground state.", "r²SCAN can give a metal moments that are too large, or that the real one lacks, and can choose the wrong order."], "values": {"formation_energy_with_its_atom_put_in_its_element_eV": 2.28, "the_same_with_no_atom_moved_eV": 2.33, "element_as": "ferromagnetic fcc Ni (space group Fm-3m)", "change_of_net_moment_muB": -1.1}, "structure": {"cell": {"a": 5.338, "c": 7.356}, "sites": [["V", "4c", 0, 0.5, 0], ["Ni", "2a", 0, 0, 0], ["Rh", "2b", 0, 0, 0.5], ["Rh", "8f", 0.25, 0.25, 0.25]], "relaxed_in": "r²SCAN", "starting_structure": "a calculated one from the Alexandria database"}, "ground_state": {"method": "r²SCAN", "program": "dft", "energy_above_hull_meV_per_atom": 26, "magnetic_order": "ferromagnetic"}, "notes_on_the_results": {"notes": ["Relaxing moves the nearest atoms: 8 Rh by 0.01 Å outwards; 4 V by 0.07 Å inwards.", "A learned potential (PET-OMat) gave DFT its first guess, and found no other low minimum by pushing the atoms around this vacancy."]}, "run_times": {"this_property": ["The learned potential PET-OMat, relaxations of a supercell with a vacancy (63 atoms, 1 defect position): 28 s on 16 vCPUs (AMD EPYC).", "r²SCAN relaxation in a fixed cell, 2 runs (3×3×3 k-mesh, spin-polarised): 1.7 min (64 atoms, 4 steps) and 1.9 min (63 atoms, 5 steps) on 16 vCPUs (Intel Xeon).", "r²SCAN single point, 3 runs (spin-polarised): from 24 s (8 atoms, 1,536 k-points) to 4.5 min (63 atoms, 192 k-points) on 16 vCPUs (Intel Xeon), summing to 6.1 min.", "r²SCAN single point (8 atoms, 6×6×6 k-mesh, spin-polarised): 17 s on 4 vCPUs (Intel Xeon).", "Together these used 2.7 vCPU-hours.", "Its runs, timed or not, include those on the perfect crystal, but not any shared ones behind its element's energy."]}}